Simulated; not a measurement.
{"material": "amorphous SiO₂/largely crystalline HfO₂ with an oxide layer of 75% Gd and 25% Zr", "family": "dipole layers between amorphous silica and largely crystalline hafnia", "design": {"dopant": "Zr", "codopant": "Gd", "share": 75}, "added_cations_1e14_per_cm2": {"Gd": 5.44, "Zr": 1.81}, "method": "Learned potentials made this structure. NEP89 quenched the two films, and PET-MAD relaxed them, and then, with every mass set to 25 u, melted the middle of the stack at 5000 K, held it at 3200 K for 4.5 ps, cooled it to 1400 K in 9 ps and then to 100 K, and relaxed it. r²SCAN in VASP at 420 eV (PAW, Γ point, dipole correction) then relaxed it for up to 12 steps, towards 0.12 eV/Å. Atoms tagged 0 stayed where the potentials put them, and those tagged 2 moved as one body. A threshold shift is the vacuum step of a blank, which is the same stack with a layer of HfO₂, less this stack's. The learned potential is poor for open 4f shells, so it melted Y in place of Gd, and only the DFT relaxation tells the two apart. There Gd is trivalent, with its 4f electrons held in the core, so their levels are left out of the gap. Our DFT code has no PAW file of Eu, Gd or Yb with 4f in the core, so VASP calculated these cells. The undoped ones are our DFT code's.", "check_against_measurements": "This method missed its check: for six elements, differences between mean shifts were 0.32 V off, where 0.25 was allowed and predicting no change gives 0.44. That supports a large change's direction, and not its size. The other quantities are unchecked. Measured with Gd alone, in other stacks: about −0.35 V from a cap of unknown dose, though +0.11 V without the gate's silicon overlayer (Caraveo-Frescas et al., Applied Physics Letters, 2012). No measured shift was compared for Zr.", "limits": "There is no silicon channel, gate metal or fixed charge, and the layer was put at the interface by hand. The potentials have no explicit long-range electrostatics. PET-MAD's energies favour large dipoles more than r²SCAN's do, so it probably exaggerates differences between layers. The slab's free faces can set its gap. The melt's height is fixed by an assumed volume for each oxide, which the added thickness mostly repeats.", "note": "This is one small glass. Its step scatters from glass to glass by 0.6 to 1.2 V, depending on the layer, so only the mean of many is a prediction. A state's shares are of its weight inside VASP's PAW spheres, and another division would give other shares.", "zero_of_the_shifts": "The blank only adds HfO₂ to HfO₂, which should shift nothing, yet its vacuum step lies 0.26 ± 0.05 V from that of the stack with no layer, for an unknown cause. So the zero of these shifts is unsure by about that much, and those from the blank were mostly more negative than the measured ones. This layer's mean shift is negative from the blank and positive from the stack with no layer, so the calculation doesn't show which way it moves a threshold.", "threshold_shift_of_all_cells_V": {"mean": -0.244, "standard_error": 0.07, "cells": 128, "mean_from_the_stack_with_no_layer": 0.021}, "r2SCAN": {"vacuum_step_hafnia_less_silica_eV": -0.743, "slab_gap_eV": 4.136, "highest_filled_state_shares": {"O": 0.94, "Si": 0.0, "Hf": 0.06, "Gd": 0.0, "Zr": 0.0}, "lowest_empty_state_shares": {"O": 0.1, "Si": 0.0, "Hf": 0.35, "Gd": 0.08, "Zr": 0.47}, "threshold_shift_V": -1.115, "largest_force_left_eV_per_angstrom": 0.259, "dopants": {"Gd": {"effective_coordination_number": 5.32, "oxygen_bond_angstrom": 2.285, "share_of_its_oxygens_on_Si": 0.61, "share_of_its_oxygens_on_Hf": 0.52}, "Zr": {"effective_coordination_number": 4.99, "oxygen_bond_angstrom": 2.08, "share_of_its_oxygens_on_Si": 0.4, "share_of_its_oxygens_on_Hf": 0.5}}, "Si_O_Si_bridges": 38, "oxygens_on_one_Si": 20, "O_O_bonds": 0}, "structure_from_the_learned_potentials": {"cell_angstrom": [10.5, 10.5, 30.0], "elements": "O O Si O Si O O O O O Si Si O O O O O O O Si O O Si O O O O O Si O O O O Si O Si O Si O O Si O O O Si O O O Si O Si Si Si Si Si O O O O O O O O O Si Si Si Si O Si O Si Hf O O O Hf Hf O O O O O O Hf Hf O O O O O O O O O O O O O O O Hf Hf O O Hf Hf O O Hf Hf O O O Hf O O Hf Hf Hf O Hf O O O O O Hf O O Hf Hf O Hf O O O O Hf Hf O O Hf Hf Gd O O Zr O Gd Zr Gd Gd O O O O O O O O Gd O O Gd", "tags": "000100110111100000111011001101010000010101100100101111111100111110000000112212212121222121111221222222112111122221221122112121122211211112121112111111111111111111111", "positions_angstrom": [[3.497, 2.172, 6.597], [4.709, 10.22, 8.924], [0.591, 2.062, 8.959], [7.446, 2.58, 9.62], [2.102, 1.363, 6.607], [1.678, 7.81, 5.499], [0.908, 2.0, 10.552], [3.062, 3.297, 11.052], [9.574, 1.588, 8.615], [8.629, 0.68, 10.919], [6.084, 3.386, 9.462], [8.034, 7.598, 12.359], [5.592, 3.854, 10.906], [1.025, 2.388, 5.941], [9.637, 4.157, 6.69], [4.038, 8.484, 6.151], [7.383, 0.137, 8.566], [5.687, 0.768, 6.757], [4.498, 8.542, 10.897], [4.181, 4.373, 11.466], [10.232, 5.821, 10.576], [10.448, 8.305, 9.232], [4.484, 10.202, 10.555], [9.31, 2.59, 12.824], [1.365, 6.654, 7.879], [8.922, 6.267, 8.31], [8.277, 7.442, 10.746], [2.248, 7.651, 10.152], [2.509, 8.99, 6.257], [9.272, 8.494, 12.96], [2.26, 10.498, 5.732], [3.096, 0.53, 10.81], [4.19, 7.248, 8.527], [8.236, 1.189, 9.434], [9.948, 6.637, 5.964], [6.011, 10.142, 7.898], [7.526, 5.428, 6.27], [3.81, 7.33, 10.084], [5.747, 3.474, 6.671], [7.698, 0.465, 13.427], [4.978, 2.168, 7.211], [4.216, 9.02, 13.81], [7.633, 1.896, 17.602], [4.911, 2.234, 8.854], [9.001, 5.64, 6.818], [5.866, 6.204, 14.975], [5.216, 6.1, 6.632], [1.629, 1.094, 8.155], [9.201, 1.416, 17.368], [0.963, 3.523, 8.318], [8.86, 1.052, 12.47], [9.499, 6.951, 9.694], [1.439, 5.696, 14.396], [2.325, 1.839, 11.376], [7.514, 6.102, 14.912], [4.098, 5.974, 10.965], [10.232, 0.262, 13.04], [2.105, 1.786, 12.977], [6.573, 4.87, 8.724], [2.074, 9.091, 7.809], [6.667, 8.28, 12.846], [5.579, 0.273, 11.551], [1.708, 8.925, 12.89], [2.756, 6.664, 14.126], [0.225, 9.174, 13.348], [6.244, 4.941, 7.117], [4.938, 7.596, 7.159], [1.471, 7.997, 8.805], [6.199, 8.6, 7.431], [1.042, 6.544, 6.28], [1.518, 5.007, 5.997], [0.704, 3.779, 6.716], [9.822, 6.377, 20.056], [1.989, 2.414, 15.774], [6.379, 6.571, 22.686], [9.879, 4.048, 22.496], [6.49, 9.173, 20.382], [8.129, 5.455, 22.978], [8.125, 9.334, 24.432], [9.201, 5.119, 18.545], [6.379, 4.046, 22.494], [7.969, 4.707, 15.615], [2.879, 6.57, 22.688], [1.132, 0.312, 20.867], [4.628, 5.456, 22.978], [1.127, 0.208, 22.964], [8.132, 6.896, 24.498], [8.083, 10.46, 20.826], [9.878, 1.327, 22.678], [6.159, 5.39, 17.851], [8.129, 5.566, 20.878], [4.776, 10.358, 20.833], [4.448, 2.505, 20.131], [4.626, 9.335, 24.436], [4.629, 6.895, 24.501], [3.744, 8.19, 19.433], [6.376, 9.299, 22.482], [4.627, 4.082, 24.447], [9.879, 6.573, 22.676], [4.626, 1.64, 24.493], [9.879, 9.302, 22.48], [6.379, 8.045, 24.069], [7.9, 4.033, 17.538], [3.188, 5.253, 18.514], [2.879, 9.296, 22.482], [5.656, 10.473, 13.59], [2.82, 1.565, 17.409], [1.179, 8.328, 20.362], [4.769, 1.669, 14.045], [1.127, 5.456, 22.977], [9.879, 8.043, 24.063], [1.129, 4.082, 24.449], [1.128, 1.639, 24.495], [1.281, 5.364, 20.779], [2.879, 8.045, 24.069], [2.878, 1.322, 22.677], [4.432, 5.323, 20.801], [6.32, 5.405, 20.014], [9.878, 2.789, 24.076], [6.378, 2.788, 24.074], [2.027, 2.895, 18.772], [2.37, 6.801, 19.668], [8.127, 4.081, 24.45], [9.767, 0.448, 18.53], [2.877, 4.046, 22.493], [2.794, 0.007, 18.554], [8.99, 8.12, 19.833], [4.627, 0.206, 22.962], [1.124, 6.894, 24.498], [6.378, 1.323, 22.68], [9.954, 9.832, 20.227], [3.08, 3.812, 20.311], [8.128, 1.64, 24.497], [2.833, 9.742, 20.352], [8.176, 7.39, 15.553], [3.008, 10.338, 15.986], [0.77, 6.573, 18.546], [1.127, 9.334, 24.435], [2.528, 8.72, 14.877], [8.128, 0.209, 22.963], [6.282, 10.183, 18.682], [6.295, 7.352, 19.783], [5.948, 1.691, 19.056], [2.878, 2.788, 24.072], [9.936, 4.815, 12.4], [7.972, 6.088, 13.173], [3.793, 7.676, 16.406], [4.458, 5.765, 16.788], [1.413, 4.158, 13.712], [4.787, 6.982, 13.227], [3.438, 3.064, 14.301], [4.78, 9.543, 17.117], [0.851, 4.536, 17.693], [0.391, 9.087, 14.974], [9.446, 0.786, 15.893], [4.075, 4.124, 15.857], [9.813, 2.948, 17.187], [4.261, 4.568, 13.05], [6.268, 9.888, 15.5], [6.865, 3.501, 19.314], [1.41, 5.52, 15.978], [8.377, 9.447, 15.152], [0.151, 6.314, 13.68], [4.781, 1.632, 17.48], [0.351, 1.98, 14.458]]}, "structure_after_r2SCAN": {"cell_angstrom": [10.5, 10.5, 30.0], "elements": "O O Si O Si O O O O O Si Si O O O O O O O Si O O Si O O O O O Si O O O O Si O Si O Si O O Si O O O Si O O O Si O Si Si Si Si Si O O O O O O O O O Si Si Si Si O Si O Si Hf O O O Hf Hf O O O O O O Hf Hf O O O O O O O O O O O O O O O Hf Hf O O Hf Hf O O Hf Hf O O O Hf O O Hf Hf Hf O Hf O O O O O Hf O O Hf Hf O Hf O O O O Hf Hf O O Hf Hf Gd O O Zr O Gd Zr Gd Gd O O O O O O O O Gd O O Gd", "tags": "000100110111100000111011001101010000010101100100101111111100111110000000112212212121222121111221222222112111122221221122112121122211211112121112111111111111111111111", "positions_angstrom": [[3.497, 2.172, 6.597], [4.709, 10.22, 8.924], [0.591, 2.062, 8.959], [7.449, 2.58, 9.59], [2.102, 1.363, 6.607], [1.678, 7.81, 5.499], [0.95, 2.034, 10.542], [3.105, 3.387, 11.021], [9.574, 1.588, 8.615], [8.685, 0.723, 10.911], [6.089, 3.382, 9.454], [8.168, 7.799, 12.306], [5.637, 3.865, 10.905], [1.025, 2.388, 5.941], [9.637, 4.157, 6.69], [4.038, 8.484, 6.151], [7.383, 0.137, 8.566], [5.687, 0.768, 6.757], [4.505, 8.589, 10.891], [4.241, 4.447, 11.441], [10.23, 5.868, 10.548], [10.448, 8.305, 9.232], [4.513, 10.261, 10.555], [9.384, 2.727, 12.742], [1.365, 6.654, 7.879], [8.922, 6.267, 8.31], [8.304, 7.567, 10.695], [2.249, 7.662, 10.153], [2.509, 8.99, 6.257], [9.447, 8.639, 12.874], [2.26, 10.498, 5.732], [3.145, 0.613, 10.791], [4.19, 7.248, 8.527], [8.236, 1.189, 9.434], [9.948, 6.637, 5.964], [6.011, 10.142, 7.898], [7.526, 5.428, 6.27], [3.814, 7.377, 10.072], [5.747, 3.474, 6.671], [7.786, 0.637, 13.398], [4.978, 2.168, 7.211], [4.373, 9.18, 13.681], [7.978, 2.183, 17.612], [4.911, 2.234, 8.854], [9.001, 5.64, 6.818], [5.989, 6.298, 14.846], [5.216, 6.1, 6.632], [1.629, 1.094, 8.155], [9.491, 1.717, 17.222], [0.963, 3.523, 8.318], [8.956, 1.18, 12.435], [9.494, 6.988, 9.67], [1.659, 5.899, 14.238], [2.376, 1.923, 11.357], [7.645, 6.247, 14.815], [4.166, 6.018, 10.898], [10.322, 0.419, 13.025], [2.197, 1.905, 12.958], [6.573, 4.87, 8.724], [2.074, 9.091, 7.809], [6.834, 8.518, 12.815], [5.649, 0.344, 11.491], [1.866, 9.167, 12.803], [2.922, 6.894, 13.907], [0.386, 9.346, 13.297], [6.244, 4.941, 7.117], [4.938, 7.596, 7.159], [1.471, 7.997, 8.805], [6.199, 8.6, 7.431], [1.042, 6.544, 6.28], [1.518, 5.007, 5.997], [0.704, 3.779, 6.716], [10.107, 6.859, 19.752], [2.164, 2.566, 15.678], [6.777, 7.166, 22.388], [10.277, 4.642, 22.198], [7.146, 9.444, 20.104], [8.527, 6.05, 22.68], [8.522, 9.929, 24.134], [9.449, 5.45, 18.334], [6.777, 4.641, 22.196], [8.155, 4.843, 15.435], [3.276, 7.165, 22.389], [1.542, 0.824, 20.613], [5.026, 6.051, 22.68], [1.525, 0.803, 22.666], [8.53, 7.49, 24.2], [8.496, 11.061, 20.548], [10.276, 1.922, 22.38], [6.374, 5.582, 17.648], [8.49, 6.083, 20.617], [5.213, 10.957, 20.473], [4.823, 3.057, 19.946], [5.024, 9.93, 24.138], [5.026, 7.49, 24.203], [4.038, 8.674, 19.161], [6.774, 9.893, 22.184], [5.024, 4.676, 24.149], [10.276, 7.168, 22.378], [5.024, 2.234, 24.194], [10.277, 9.896, 22.182], [6.777, 8.64, 23.77], [8.145, 4.279, 17.405], [3.455, 5.665, 18.334], [3.276, 9.891, 22.184], [5.783, 10.628, 13.548], [3.291, 2.105, 17.265], [1.477, 8.862, 19.994], [4.872, 1.825, 13.937], [1.525, 6.05, 22.679], [10.277, 8.638, 23.765], [1.527, 4.677, 24.151], [1.526, 2.234, 24.196], [1.579, 6.019, 20.458], [3.276, 8.639, 23.771], [3.275, 1.917, 22.378], [4.827, 5.826, 20.553], [6.677, 5.752, 19.796], [10.276, 3.384, 23.778], [6.776, 3.383, 23.776], [2.392, 3.324, 18.606], [2.58, 7.336, 19.182], [8.525, 4.676, 24.152], [10.245, 0.853, 18.334], [3.274, 4.641, 22.195], [3.091, 0.511, 18.327], [9.186, 8.646, 19.755], [5.024, 0.801, 22.664], [1.521, 7.489, 24.2], [6.776, 1.918, 22.382], [10.373, 10.331, 20.029], [3.468, 4.338, 20.084], [8.526, 2.234, 24.198], [3.235, 10.245, 20.098], [8.271, 7.523, 15.512], [3.309, 10.558, 15.818], [0.93, 7.052, 18.162], [1.525, 9.929, 24.136], [2.732, 8.972, 14.814], [8.526, 0.804, 22.665], [6.748, 10.42, 18.487], [6.635, 7.693, 19.442], [6.337, 1.933, 19.095], [3.276, 3.383, 23.774], [9.992, 4.95, 12.424], [8.074, 6.289, 13.101], [3.922, 7.845, 16.32], [4.667, 5.906, 16.568], [1.587, 4.356, 13.57], [4.946, 7.172, 13.048], [3.549, 3.209, 14.212], [4.973, 9.79, 17.133], [1.064, 4.825, 17.541], [0.583, 9.248, 14.92], [9.584, 0.967, 15.799], [4.228, 4.057, 15.952], [10.069, 3.237, 16.855], [4.376, 4.702, 13.012], [6.393, 10.018, 15.406], [7.232, 3.836, 19.211], [1.859, 5.663, 15.81], [8.508, 9.611, 15.118], [0.278, 6.488, 13.686], [5.242, 1.862, 17.481], [0.439, 2.189, 14.447]]}, "run_times": ["melt and quench of 2 cells with the learned potential PET-MAD, 64 runs (165 atoms): 2,067 to 12,737 s each on 4 vCPUs (AMD EPYC, Intel Xeon).", "r²SCAN relaxation in VASP, 128 runs (165 atoms): 1,001 to 4,158 s each on 16 vCPUs (AMD EPYC, Intel Xeon).", "HSE06 single point in VASP, 4 runs (165 atoms): 1,374 to 1,859 s each on 16 vCPUs (AMD EPYC, Intel Xeon)."]}